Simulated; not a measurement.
{"formula": "AgSc5S8", "space_group": "F-43m", "property": "spin–orbit splittings at the band edges", "method": {"name": "r²SCAN with spin–orbit coupling", "program": "dft", "known_error": "In our tests on 11 semiconductors with no atom heavier than tellurium, r²SCAN's split-off energies were typically 5% under the measured ones (in Carrier and Wei, arXiv:cond-mat/0403409), while its gaps are usually too narrow, and its spin splittings have had only one test against measurement (Sakano et al., arXiv:1205.3005)."}, "notes": ["The bands, and so the gap, were made self-consistent with spin–orbit coupling, with no atom moved.", "The remaining notes are on the crystal's structure and ground state.", "r²SCAN puts Cu's and Ag's filled d levels too high, so such a compound's gap is typically 0.6 to 1.1 eV too narrow, and can close."], "structure": {"cell": {"a": 10.731}, "sites": [["Ag", "4a", 0, 0, 0], ["Sc", "4c", 0.25, 0.25, 0.25], ["Sc", "16e", 0.6299, 0.6299, 0.6299], ["S", "16e", 0.3828, 0.3828, 0.3828], ["S", "16e", 0.8654, 0.8654, 0.8654]], "relaxed_in": "r²SCAN", "starting_structure": "a calculated one from the Alexandria database"}, "values": {"r²SCAN_gap_without_the_coupling_eV": 1.7, "r²SCAN_gap_with_the_coupling_eV": 1.69, "valence_top_at": "Γ", "conduction_bottom_at": "Γ", "valence_split_off_energy_eV": 0.005, "valence_spin_splitting_meV": 0, "valence_spin_splitting_coefficient_α_eV_Å": "under 0.05", "conduction_spin_splitting_meV": 0}, "ground_state": {"method": "r²SCAN", "program": "dft", "energy_above_hull_meV_per_atom": 31, "magnetic_order": "none"}, "notes_on_the_results": {"notes": ["Without the coupling, the valence edge at Γ is a threefold level. With it, the edge there is twofold, counting spins, and a fourfold level lies 5.1 meV lower, which is the split-off energy. The coupling has the reverse of its sign in p orbitals, so papers often give this energy a minus sign.", "Without the coupling, the conduction edge isn't a threefold level that lies clear of the other bands, so it gets no split-off energy.", "Spins at the valence edge: the band's two branches lie within 1 meV of each other. Near Γ they have no splitting that is linear in k, or one with a coefficient under 0.05 eV Å.", "Spins at the conduction edge: the band's two branches lie within 1 meV of each other. At Γ the level is fourfold, or nearly, so no one linear coefficient describes it."]}, "run_times": {"this_property": ["r²SCAN+SOC single point with band energies (14 atoms, 3×3×3 k-mesh, with a search for the band edges over many further k-points): 24 s on 16 vCPUs (AMD EPYC)."]}}